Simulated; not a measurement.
{"formula": "K4BiIn3O8", "space_group": "R-3m", "property": "refractive index and optical absorption", "method": {"name": "r²SCAN by independent particles, moved to HSE06's gap, without excitons, local fields, phonons or spin–orbit coupling", "program": "dft", "known_error": "In our tests on 54 crystals with direct gaps over 1.2 eV, it missed the refractive index measured below the gap by 3% on average, while Abbe numbers were about a quarter too high, and absorption near the edge was often only half the measured."}, "notes": ["If p, d or f levels of Bi form a band edge, spin–orbit coupling mixes them, which can brighten a weak or forbidden transition, though not one that parity forbids.", "The onsets share the error of HSE06's gap. In our tests on 31 oxides and halides of Zn, Cd, Ga, In, Ge, Sn or Sb, HSE06's gap was nearly always narrower than the measured one, by 0.55 eV on average.", "Coordinates of k are in the reciprocal axes of the conventional cell.", "The remaining notes are on the crystal's structure and ground state.", "The gap of an oxide of Zn, Cd, In or tetravalent Sn in r²SCAN is often half the real one."], "values": {"refractive_index_at_long_wavelengths": 1.98, "electronic_permittivity": 3.94, "refractive_index_at_589_nm": 2.05, "refractive_index_at_589_nm_by_polarisation": {"across c": 2.09, "along c": 1.97}, "birefringence_at_long_wavelengths": 0.112, "birefringence_at_589_nm": 0.126, "abbe_number": 19, "onset_of_direct_absorption_at_1_per_μm_eV": 3.58, "onset_above_band_gap_eV": 0.95, "onset_of_direct_absorption_at_10_per_μm_eV": 3.7, "direct_absorption_at_589_nm_per_μm": 0, "efficiency_of_an_ideal_solar_cell_0.5_μm_thick_by_direct_absorption_percent": 0.7}, "structure": {"cell": {"a": 6.778, "c": 18.389}, "sites": [["K", "3a", 0, 0, 0], ["K", "9e", 0.5, 0, 0], ["Bi", "3b", 0, 0, 0.5], ["In", "9d", 0.5, 0, 0.5], ["O", "6c", 0, 0, 0.2287], ["O", "18h", 0.158, 0.842, 0.1035]], "relaxed_in": "r²SCAN", "starting_structure": "a calculated one from the Alexandria database"}, "ground_state": {"method": "r²SCAN", "program": "dft", "energy_above_hull_meV_per_atom": 48, "magnetic_order": "none"}, "notes_on_the_results": {"notes": ["Every transition is moved up by 0.73 eV, which makes the least direct gap 3.58 eV, as in HSE06. The band gap in HSE06 is 2.64 eV, and without phonons nothing is absorbed between the two. The calculated cell is nearly 4 copies of a smaller one, whose bands it folds together, so the least direct gap here may be an indirect gap of that smaller cell.", "The transition across r²SCAN's least direct gap, at a point near k = (0.17, 0, 0) in this cell's folded zone, is weak: its Kane energy 2|p|²/m is 0.27 eV, as a mean over polarisations (0.40 across c and 0.00 along c). The first transition at that point whose mean Kane energy is 1 eV or more lies 1.21 eV higher.", "Up to 11 eV, the mean ε₂, smoothed by 0.1 eV, has 7 peaks, of which the lowest in energy and the most prominent are 1.7 at 3.9 eV, 4.5 at 5.7 eV, 3.8 at 8.1 eV and 2.9 at 10.1 eV.", "Sunlight (AM1.5G) offers 4.7 mA/cm² above the band gap of 2.64 eV, of which a film 500 nm thick on a mirror, with no reflection at its front, absorbs 0.3 by direct transitions. With only the radiative loss of a perfect absorber with that gap, a film's efficiency would be 0.7%."]}, "run_times": {"this_property": ["HSE06 single point with band energies (16 atoms, 50 k-points, bands at 4 k-points): 42 s on 16 vCPUs (Intel Xeon).", "r²SCAN single point with independent-particle optics (16 atoms, 4×4×4 k-mesh, 121 bands, k·p interpolation between the k-points): 73 s on 4 vCPUs (Intel Xeon).", "r²SCAN single point with independent-particle optics (16 atoms, 4×4×4 k-mesh, 1 k-point for the optics, 27 empty bands): 22 s on 4 vCPUs (Intel Xeon).", "Together these used 18 vCPU-minutes."]}}